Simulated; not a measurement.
{"formula": "Mg8PtIn5", "space_group": "I-4m2", "property": "optical response and colour of a metal", "method": {"name": "r²SCAN", "program": "dft", "known_error": "In our tests on 21 metals, its reflectance near 633 nm missed the measured one by 4 percentage points in the median, but by 19 to 28 in copper, TiN and AuAl₂, and in an earlier test by 38 in VN."}, "notes": ["The spectrum is that of independent particles, without local fields or spin–orbit coupling. The free electrons' damping isn't calculated, but taken as 0.1 eV. The transitions between bands are smeared by 0.1 eV, and their lifetimes, which would smooth peaks and dips, are left out.", "A reflectance is a flat surface's at normal incidence, and the colour is that of its mirror reflection in daylight. They and ε are means over polarisations. The film is free-standing and has that mean ε, and the sunlight is AM1.5G. The sphere is far smaller than the wavelength, and a value for a range is a mean over photon energy.", "The lowest plasmon is taken as the first energy at which ε₁ rises through zero with an ε₂ under 2, or under 5 if that zero is sharp. The strongest peak of energy loss can lie far higher. Over 8 eV ε₁ often grazes zero, so the plasmon can be many eV wide, and another zero could have counted. Its energy hasn't been tested against measurement."], "structure": {"cell": {"a": 9.195, "c": 7.422}, "sites": [["Mg", "8g", 0.2072, 0.2072, 0], ["Mg", "8i", 0.1694, 0, 0.6846], ["Pt", "2a", 0, 0, 0], ["In", "2c", 0, 0.5, 0.25], ["In", "8i", 0.2826, 0, 0.3144]], "relaxed_in": "r²SCAN", "starting_structure": "a calculated one from the Alexandria database"}, "values": {"unscreened_plasma_energy_of_free_electrons_eV": 4.26, "polarisation_of_plasmon_and_onset": "none, as they are those of the mean ε", "lowest_plasmon_eV": 11.52, "interband_onset_eV": null, "reflectance_percent": {"450 nm": 78, "550 nm": 78, "633 nm": 77, "650 nm": 77}, "permittivity_at_633_nm": {"ε1": -24, "ε2": 25}, "interband_ε2": {"0.5 eV": 183, "0.75 eV": 100, "1 eV": 63, "1.25 eV": 41, "1.5 eV": 36, "2 eV": 24, "3 eV": 8.2, "5 eV": 2.2}, "plasmonic_quality_−ε1/ε2_at_633_nm": 0.94, "colour_CIELAB": {"L*": 91, "a*": 0, "b*": 0, "C*": 1}, "sunlight_absorbed_by_an_opaque_piece_percent": 22, "daylight_through_a_10_nm_film_percent": 16, "width_of_hyperbolic_range_eV": 0.0, "absorption_of_a_small_sphere_in_water_um2_per_um3": {"400 to 700 nm": 9.2, "700 to 1350 nm": 2.6}, "mean_interband_ε2_from_800_to_2500_nm": 75}, "ground_state": {"method": "r²SCAN", "program": "dft", "energy_above_hull_meV_per_atom": 64, "magnetic_order": "none"}, "notes_on_the_results": {"notes": ["The free electrons' plasma energy is 4.26 eV (4.2 across c and 4.3 along c). With the transitions between bands, the lowest plasmon lies at 11.52 eV, where the mean ε₁ rises through zero and ε₂, with the free electrons' part, is 0.29.", "The mean ε₂ of the transitions between bands is already over 1 at 0.3 eV, the lowest energy that is looked at, so no onset is given. A clear window, in which it stays under 1 just above the plasmon, is looked for only where the plasmon lies under 5 eV.", "The absorption of a small sphere of it in water has no strong, clear peak between 0.5 and 5 eV, but rises to 183 μm² per μm³ by 5 eV. The sphere's plasmon needs ε₁ near −3.5 and a small ε₂."]}, "run_times": {"this_property": ["r²SCAN single point with independent-particle optics (14 atoms, 192 k-points, 48-point k-mesh for the optics, 177 bands, k·p interpolation between the k-points): 1.9 min on 4 vCPUs (Intel Xeon)."]}}